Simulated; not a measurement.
{"formula": "Y4N3F", "space_group": "Cmmm", "property": "relaxed structure and formation energy", "method": {"name": "r²SCAN", "program": "dft", "known_error": "On compounds other than oxides and halides in our tests, it missed measured formation enthalpies by 0.06 eV per atom and volumes by 1.6% on average. Its competing phases and elements may have used any of our builds. Put on one zero, their energies agreed within 0.13 meV per atom in nine of ten, but about one magnetic run in fifty ended in another state."}, "notes": ["A learned potential took the relaxation's first steps, and DFT finished it. No distortion of lower symmetry was looked for, except any that an order of spins or orbitals brings, so the crystal may be unstable against one.", "The hull is built from a list of measured and predicted phases of these elements, in the same method. Most of those were relaxed by a learned potential and then loosely by DFT, which in a few left the potential's cell as it was.", "In our tests the cohesive energies of 22 transition metals missed by 0.4 eV per atom on average, and a compound carries its elements' errors in proportion.", "The states at the Fermi level are averaged over about 0.1 eV.", "A label such as Y1 counts that element's sites, in the structure's order.", "The formation energy is relative to hcp Y (ferromagnetic in r²SCAN, unlike the real metal; the moments lower that metal by about 40 meV per Y atom), N₂ molecules and F₂ molecules.", "Our list of phases has no other structure of this formula, so none was compared."], "values": {"formation_energy_eV_per_atom": -2.123, "energy_above_hull_meV_per_atom": 94, "cohesive_energy_eV_per_atom": 6.09, "band_gap_eV": 0.0, "states_at_fermi_level_per_eV_per_atom": 0.28, "unenhanced_sommerfeld_coefficient_mJ_per_K2_per_mol_of_atoms": 0.66, "density_g_per_cm3": 5.89, "volume_Å3_per_atom": 14.68, "magnetic_order": "none", "dimensions_of_bonding": 3, "is_polar": false, "nearest_neighbours_Å": {"Y–N": 2.36, "Y–F": 2.52}, "neighbours": {"Y1": "4 N (2 at 2.36 and 2 at 2.45 Å) and 2 F at 2.54 Å [YN₄F₂ octahedron, angles 86 to 94°]", "Y2": "5 N (1 at 2.36 and 4 at 2.45 Å) and 1 F at 2.52 Å [YN₅F octahedron]", "N1": "6 Y at 2.36 Å", "N2": "6 Y at 2.45 Å", "F": "6 Y (2 at 2.52 and 4 at 2.54 Å)"}, "shortest_distances_of_other_pairs_Å": {"Y–Y": 3.22}, "lowest_mixture_of_other_formulas": [{"formula": "YN", "space_group": "Fm-3m", "share_of_atoms": 0.75, "formation_energy_eV_per_atom": -1.959, "structure_is_from": "the Materials Project"}, {"formula": "YF3", "space_group": "Pnma", "share_of_atoms": 0.167, "formation_energy_eV_per_atom": -4.486, "structure_is_from": "the Materials Project"}, {"formula": "Y", "share_of_atoms": 0.083}], "energy_above_that_mixture_meV_per_atom": 94}, "structure": {"cell": {"a": 6.958, "b": 9.768, "c": 3.456}, "sites": [["Y", "4g", 0.2683, 0, 0], ["Y", "4j", 0, 0.2583, 0.5], ["N", "2c", 0.5, 0, 0.5], ["N", "4e", 0.25, 0.25, 0], ["F", "2d", 0, 0, 0.5]], "relaxed_in": "r²SCAN", "before_relaxation": {"source": "a calculated one from the Alexandria database", "space_group": "Cmmm", "cell": {"a": 7.019, "b": 9.835, "c": 3.475}, "sites": [["Y", "4g", 0.2698, 0, 0], ["Y", "4j", 0, 0.2588, 0.5], ["N", "2c", 0.5, 0, 0.5], ["N", "4e", 0.25, 0.25, 0], ["F", "2d", 0, 0, 0.5]]}}, "notes_on_the_results": {"notes": ["Through its 4 N and 2 F, Y1 shares edges with 12 Y, and corners with 6 Y (Y–N/F–Y 180°). Through its 5 N and 1 F, Y2 shares edges with 12 Y, and corners with 6 Y (Y–N/F–Y 180°).", "No lower state came from starting with parallel or opposed spins."]}, "run_times": {"relaxation_and_ground_state": ["The learned potential PET-MAD, first guess at the structure, which DFT may not use (8 atoms): 13 s on 4 vCPUs (AMD EPYC).", "r²SCAN single point, 9 runs (8 atoms): from 6 s (288 k-points, light settings) to 15 s (250 k-points, spin-polarised, light settings) on 4 vCPUs (AMD EPYC), summing to 93 s.", "r²SCAN single point, 4 runs (16 atoms, 144 k-points, spin-polarised, light settings): 5 to 10 s each on 16 vCPUs (AMD EPYC), summing to 31 s.", "r²SCAN relaxation (8 atoms, 336 k-points, 5 steps): 8 s on 16 vCPUs (AMD EPYC).", "r²SCAN single point with band energies (8 atoms, 384 k-points, bands at 328 k-points): 7 s on 16 vCPUs (AMD EPYC).", "Together these used 19 vCPU-minutes."]}}